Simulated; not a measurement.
{"formula": "NaAtO3", "space_group": "Pnma", "property": "spin–orbit splittings at the band edges", "method": {"name": "r²SCAN with spin–orbit coupling", "program": "dft", "known_error": "In our tests on 11 semiconductors with no atom heavier than tellurium, r²SCAN's split-off energies were typically 5% under the measured ones (in Carrier and Wei, arXiv:cond-mat/0403409), while its gaps are usually too narrow, and its spin splittings have had only one test against measurement (Sakano et al., arXiv:1205.3005)."}, "notes": ["The bands, and so the gap, were made self-consistent with spin–orbit coupling, with no atom moved.", "The crystal has an inversion, which with time reversal keeps every level twofold, so no band's spins are split.", "The remaining notes are on the crystal's structure and ground state.", "Nearly all the compounds of At from which the hull is built are copies of like elements' compounds, so a missing competing phase is likelier than usual.", "Spin–orbit coupling, left out unless a result names it, is strong in At. In our r²SCAN tests it raised four astatides' formation energies by 0.2 eV per At atom, lowered KAtF₄'s by as much, and narrowed the astatides' gaps by up to 0.9 eV.", "The gap in r²SCAN is typically 20 to 30% too narrow, by our tests.", "With spin–orbit coupling a gap in r²SCAN is usually too narrow, so it needn't be nearer the real one than the gap without."], "values": {"r²SCAN_gap_without_the_coupling_eV": 3.85, "r²SCAN_gap_with_the_coupling_eV": 3.25, "valence_top_at": "Γ", "conduction_bottom_at": "Γ", "valence_spin_splitting_meV": 0, "valence_spin_splitting_coefficient_α_eV_Å": 0, "conduction_spin_splitting_meV": 0, "conduction_spin_splitting_coefficient_α_eV_Å": 0}, "structure": {"cell": {"a": 6.336, "b": 7.615, "c": 5.858}, "sites": [["Na", "4a", 0, 0, 0], ["At", "4c", 0.0218, 0.25, 0.4992], ["O", "4c", 0.4011, 0.25, 0.6996], ["O", "8d", 0.1577, 0.5699, 0.6411]], "relaxed_in": "r²SCAN", "starting_structure": "a guess, made by putting other elements into another crystal's structure, with its cell estimated from like compounds, by learned potentials and a fit to DFT's volumes"}, "ground_state": {"method": "r²SCAN", "program": "dft", "energy_above_hull_meV_per_atom": 0, "magnetic_order": "none"}, "notes_on_the_results": {"notes": ["Without the coupling, neither edge is a threefold level that lies clear of the other bands, so no split-off energy is given."]}, "run_times": {"this_property": ["r²SCAN+SOC single point with band energies (20 atoms, 36 k-points, with a search for the band edges over many further k-points): 14 min on 16 vCPUs (Intel Xeon)."]}}